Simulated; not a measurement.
{"formula": "EuY3(PO4)4", "space_group": "Cm", "property": "electric field gradients and quadrupole couplings", "method": {"name": "r²SCAN", "program": "dft", "known_error": "In our tests on 74 crystals, none a known magnet or with a U, 83 quadrupole couplings lay typically 10% from the measured ones, but small ones can be far off, and in four salts with nearly degenerate d orbitals Fe's Mössbauer splittings were mostly 1.6 to 3 times too large."}, "notes": ["The gradients are for atoms at rest. Vzz is the tensor's principal value of largest size. A coupling is the size of eQVzz/h, for the isotope's tabulated quadrupole moment Q (Stone, IAEA, INDC(NDS)-0833, 2021). A site's number counts its element's sites in the structure's order.", "Spin–orbit coupling is left out, which can move the gradients at and beside Eu. In our tests it moved some heavy elements' by next to nothing, and Bi's in Bi₂Se₃ by over half.", "The gradients are those of the magnetic state, whose order, uneven filling of the orbitals or slight distortion can give a site a gradient or an asymmetry that the structure's symmetry forbids. Where it makes a site's atoms differ, the largest is given. An NQR line leaves out the hyperfine field of that order, which would split it.", "The remaining notes are on the crystal's structure and ground state.", "r²SCAN puts Eu's filled 4f levels too high, which narrows the gap of a compound of divalent Eu or closes it, and its volume can be 5% too small. It also binds trivalent Eu too weakly, by about 0.6 eV for each Eu atom beyond its usual error, in our test against measurement.", "Beside the open 4f shell of trivalent Ce, Eu or Yb, the gap in r²SCAN usually opens at the 4f levels, and was 4 to 8 times too narrow in our tests on five oxides.", "r²SCAN can choose the wrong magnetic order, or give one to a crystal that really has none."], "caution": "The crystal's structure or ground state is in some doubt; see the notes after the results.", "values": {"sites": {"Eu": {"Vzz_1e21_V_per_m2": null}, "Y1": {"Vzz_1e21_V_per_m2": -3.41, "asymmetry": 0.2}, "Y2": {"Vzz_1e21_V_per_m2": -3.22, "asymmetry": 0.42}, "Y3": {"Vzz_1e21_V_per_m2": -3.76, "asymmetry": 0.11}, "P1": {"Vzz_1e21_V_per_m2": -0.75, "asymmetry": 0.29}, "P2": {"Vzz_1e21_V_per_m2": -1.11, "asymmetry": 0.06}, "P3": {"Vzz_1e21_V_per_m2": -0.77, "asymmetry": 0.1}, "P4": {"Vzz_1e21_V_per_m2": -0.95, "asymmetry": 0.03}, "O1": {"Vzz_1e21_V_per_m2": 8.86, "asymmetry": 0.12, "Vzz_axis": "along a (towards a neighbouring P)", "isotope": "17O", "quadrupole_coupling_size_MHz": 5.48, "highest_NQR_line_MHz": 1.64}, "O2": {"Vzz_1e21_V_per_m2": 8.99, "asymmetry": 0.17, "Vzz_axis": "along c (towards a neighbouring P)", "isotope": "17O", "quadrupole_coupling_size_MHz": 5.57, "highest_NQR_line_MHz": 1.66}, "O3": {"Vzz_1e21_V_per_m2": 8.97, "asymmetry": 0.12, "Vzz_axis": "along c (towards a neighbouring P)", "isotope": "17O", "quadrupole_coupling_size_MHz": 5.55, "highest_NQR_line_MHz": 1.66}, "O4": {"Vzz_1e21_V_per_m2": 9.01, "asymmetry": 0.16, "Vzz_axis": "along a (towards a neighbouring P)", "isotope": "17O", "quadrupole_coupling_size_MHz": 5.58, "highest_NQR_line_MHz": 1.66}, "O5": {"Vzz_1e21_V_per_m2": 9.02, "asymmetry": 0.14, "Vzz_axis": "along a (towards a neighbouring P)", "isotope": "17O", "quadrupole_coupling_size_MHz": 5.58, "highest_NQR_line_MHz": 1.67}, "O6": {"Vzz_1e21_V_per_m2": 8.93, "asymmetry": 0.18, "Vzz_axis": "along c (towards a neighbouring P)", "isotope": "17O", "quadrupole_coupling_size_MHz": 5.53, "highest_NQR_line_MHz": 1.65}, "O7": {"Vzz_1e21_V_per_m2": 8.91, "asymmetry": 0.15, "Vzz_axis": "along c (towards a neighbouring P)", "isotope": "17O", "quadrupole_coupling_size_MHz": 5.52, "highest_NQR_line_MHz": 1.65}, "O8": {"Vzz_1e21_V_per_m2": 8.91, "asymmetry": 0.19, "Vzz_axis": "along a (towards a neighbouring P)", "isotope": "17O", "quadrupole_coupling_size_MHz": 5.51, "highest_NQR_line_MHz": 1.64}, "O9": {"Vzz_1e21_V_per_m2": 9.01, "asymmetry": 0.16, "Vzz_axis": "towards a neighbouring P", "isotope": "17O", "quadrupole_coupling_size_MHz": 5.58, "highest_NQR_line_MHz": 1.66}, "O10": {"Vzz_1e21_V_per_m2": 9.0, "asymmetry": 0.13, "Vzz_axis": "towards a neighbouring P", "isotope": "17O", "quadrupole_coupling_size_MHz": 5.57, "highest_NQR_line_MHz": 1.67}, "O11": {"Vzz_1e21_V_per_m2": 8.92, "asymmetry": 0.13, "Vzz_axis": "towards a neighbouring P", "isotope": "17O", "quadrupole_coupling_size_MHz": 5.52, "highest_NQR_line_MHz": 1.65}, "O12": {"Vzz_1e21_V_per_m2": 9.02, "asymmetry": 0.15, "Vzz_axis": "towards a neighbouring P", "isotope": "17O", "quadrupole_coupling_size_MHz": 5.59, "highest_NQR_line_MHz": 1.67}}}, "structure": {"cell": {"a": 9.204, "b": 6.937, "c": 9.204, "beta": 97.84}, "sites": [["Eu", "2a", 0, 0, -0.0009], ["Y", "2a", 0.1255, 0, 0.6238], ["Y", "2a", 0.5004, 0, 0.4996], ["Y", "2a", 0.6256, 0, 0.1256], ["P", "2a", 0.2522, 0, 0.2511], ["P", "2a", 0.3767, 0, 0.8728], ["P", "2a", 0.7485, 0, 0.748], ["P", "2a", 0.8743, 0, 0.3765], ["O", "2a", 0.2104, 0, 0.8792], ["O", "2a", 0.2441, 0, 0.4174], ["O", "2a", 0.3842, 0, 0.7066], ["O", "2a", 0.4187, 0, 0.2434], ["O", "2a", 0.708, 0, 0.384], ["O", "2a", 0.7399, 0, 0.9142], ["O", "2a", 0.8809, 0, 0.2101], ["O", "2a", 0.9146, 0, 0.7391], ["O", "4b", 0.1694, 0.3256, 0.6689], ["O", "4b", 0.1739, 0.1751, 0.1727], ["O", "4b", 0.4559, 0.1726, 0.9536], ["O", "4b", 0.4545, 0.3261, 0.4552]], "relaxed_in": "r²SCAN", "starting_structure": "a guess, made by putting other elements into another crystal's structure, and relaxing or resizing it with learned potentials"}, "ground_state": {"method": "r²SCAN", "program": "dft", "energy_above_hull_meV_per_atom": 3, "magnetic_order": "antiferromagnetic"}, "notes_on_the_results": {"notes": ["In 10²¹ V/m², Vzz comes out as +3.25 (asymmetry 0.46) at Eu. That isn't given as a value, since the f shell isn't half full, and this calculation can't be relied on for which of its orbitals are filled.", "By Löwdin's projections, O12's p orbital along the axis of Vzz holds 1.55 electrons, and the two across it 1.77 each on average; O5's p orbital along the axis of Vzz holds 1.55 electrons, and the two across it 1.77 each on average; O9's p orbital along the axis of Vzz holds 1.55 electrons, and the two across it 1.77 each on average. These counts move charge from anions to cations, so they compare only between sites with like neighbours, and to about 0.03 electron. In our tests such counts followed large changes of a gradient, but not always those of about 10%.", "The remaining notes are on the crystal's structure and ground state.", "Its Eu has a moment of about 6 μB, which marks it as trivalent, or nearly so. The real trivalent ion has no moment in its ground state, since its orbital moment, which is left out here, cancels its spin. r²SCAN also puts its one empty majority-spin 4f level at or just above the Fermi level, which closes any real gap or makes it far too narrow.", "In its magnetic order, a distortion shifts atoms by up to 0.02 Å, which is averaged out in the structure that is given."]}, "run_times": {"this_property": ["r²SCAN single point with electric field gradients (48 atoms, 64 k-points, spin-polarised): 8.8 min on 16 vCPUs (AMD EPYC).", "r²SCAN single point (48 atoms, 64 k-points, spin-polarised): 19 min on 16 vCPUs (Intel Xeon).", "Together these used 7.4 vCPU-hours."]}}